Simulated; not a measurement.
{"formula": "ZrRhIr", "space_group": "P6_3/mmc", "property": "Mössbauer parameters", "of": {"nucleus": "193Ir"}, "method": {"name": "r²SCAN", "program": "dft", "known_error": "These runs use's own PAW data, which differ from the ground state's."}, "notes": ["Spin–orbit coupling is left out, which can move the gradients at and beside Ir. In our tests it moved some heavy elements' by next to nothing, and Bi's in Bi₂Se₃ by over half."], "values": {"sites": {"Ir": {"isomer_shift_mm_per_s": 0.43, "quadrupole_splitting_mm_per_s": -1.32, "Vzz_1e21_V_per_m2": -8.53, "asymmetry": 0, "Vzz_axis": "along c (towards a neighbouring Ir)"}}}, "structure": {"cell": {"a": 4.493, "c": 5.523}, "sites": [["Zr", "2c", "1/3", "2/3", 0.25], ["Rh", "2d", "1/3", "2/3", 0.75], ["Ir", "2a", 0, 0, 0]], "relaxed_in": "r²SCAN", "starting_structure": "a calculated one from the Alexandria database"}, "ground_state": {"method": "r²SCAN", "program": "dft", "energy_above_hull_meV_per_atom": 57, "magnetic_order": "none"}, "notes_on_the_results": {"notes": ["The parameters are for atoms at rest. Velocities are for the γ ray of 73 keV. The splitting has the sign of eQVzz, for the ground level's tabulated quadrupole moment Q of +751 mb (Stone, IAEA, INDC(NDS)-0833, 2021).", "By Löwdin's projections in the DFT code, Ir's d orbitals hold 8.01 electrons, and dxy + dx²−y² − (dxz + dyz)/2 − dz² is +0.10, with z along the axis of Vzz. These counts move charge from anions to cations, so they compare only between sites with like neighbours, and to about 0.03 electron. A positive imbalance makes Vzz more positive, but uneven p orbitals, which aren't counted, often outweigh it.", "The isomer shift is against Ir metal, from the density at the nucleus by a straight line that is fitted to the measured shifts of 7 sites. So few sites make the known error itself unsure, and five of them are complex ions, which we calculated in salts of our own choice."]}, "run_times": {"this_property": ["r²SCAN single point with electric field gradients (6 atoms, 4,860 k-points): 65 s on 4 vCPUs (Intel Xeon).", "r²SCAN single point with electric field gradients on a coarser k-mesh as a check (6 atoms, 2,352 k-points): 33 s on 4 vCPUs (Intel Xeon).", "r²SCAN single point (6 atoms, 1,089 k-points): 15 s on 4 vCPUs (Intel Xeon).", "Together these used 7.5 vCPU-minutes."]}}